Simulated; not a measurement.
{"formula": "CaMgSi2O6", "space_group": "C2/c", "property": "pair of antisites", "of": {"defect": "Ca and Mg on each other's sites", "charge": 0}, "method": {"name": "r²SCAN supercell, relaxed in a fixed cell", "program": "dft", "known_error": "It wasn't checked against measurement; in our tests larger cells changed it by up to 0.52 eV, and may change it by more where the two atoms aren't neighbours or leave their sites."}, "notes": ["Two nearby atoms of unlike elements, from among Ca, Mg and Si, were exchanged in a supercell of 120 atoms that repeats every 10.3 Å, and all atoms were relaxed in the fixed cell.", "Only the neutral defect was calculated, though in a crystal with a gap a charged one may cost less.", "The remaining notes are on the crystal's structure and ground state.", "The gap in r²SCAN is typically 20 to 30% too narrow, by our tests."], "caution": "The crystal's structure or ground state is in some doubt; see the notes after the results.", "values": {"energy_to_exchange_two_nearby_atoms_eV": 1.51}, "structure": {"cell": {"a": 9.759, "b": 8.907, "c": 5.26, "beta": 105.98}, "sites": [["Ca", "4e", 0, 0.1993, 0.25], ["Mg", "4e", 0, 0.5913, 0.25], ["Si", "8f", 0.2136, 0.0935, 0.7691], ["O", "8f", 0.1157, 0.4123, 0.1425], ["O", "8f", 0.1382, 0.2505, 0.6798], ["O", "8f", 0.1494, 0.0174, 0.0028]], "relaxed_in": "r²SCAN", "starting_structure": "a measured one from the Crystallography Open Database"}, "ground_state": {"method": "r²SCAN", "program": "dft", "energy_above_hull_meV_per_atom": 0, "magnetic_order": "none"}, "notes_on_the_results": {"notes": ["The cheapest pair is Ca–Mg (3.22 Å), whose exchange takes 1.51 eV.", "The mean distance to the atoms that were nearest to each site goes from 2.42 to 2.36 Å with Mg on Ca's site (6 O, which end at 2.01 to 3.15 Å) and from 2.08 to 2.25 Å with Ca on Mg's site (6 O). Those atoms are each site's nearest before the swap, and needn't be so afterwards.", "The crystal's gap in r²SCAN is 5.96 eV, and the swap leaves no level deep in it, and no free electrons or holes.", "A learned potential (PET-OMat) gave DFT its first guesses, and found no other low minimum by pushing the atoms around this pair, leaving aside any in which it goes back. Also relaxed: Ca–Mg (3.49 Å), 0.06 eV higher. Further pairs were relaxed only with that potential, which puts Mg–Si (3.48 Å), Mg–Si (3.21 Å), Mg–Si (3.27 Å) and 3 more higher, though it can misrank them.", "The remaining notes are on the crystal's structure and ground state.", "Learned potentials relaxed some other structures of this formula and put them higher, and DFT didn't calculate them, so one may still be lower."]}, "run_times": {"this_property": ["The learned potential PET-OMat, relaxations of a supercell with an antisite pair (120 atoms, 8 defect positions): 2.0 min on 16 vCPUs (Intel Xeon).", "r²SCAN relaxation in a fixed cell, 3 runs (120 atoms, 4 k-points): from 26 s (4 steps) to 30 s (5 steps) on 16 vCPUs (AMD EPYC), summing to 84 s.", "r²SCAN single point, 6 runs (120 atoms): from 32 s (4 k-points, spin-polarised) to 40 s (12 k-points) on 16 vCPUs (AMD EPYC), summing to 3.6 min.", "r²SCAN single point, 2 runs (20 atoms): 9 s (24 k-points) and 27 s (72 k-points) on 4 vCPUs (AMD EPYC).", "Together these used 1.9 vCPU-hours.", "Its runs, timed or not, include those on the perfect crystal."]}}